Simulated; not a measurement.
{"formula": "Sb2Se3", "space_group": "C2/m", "property": "Seebeck coefficient against doping and temperature", "of": {"carriers": "holes"}, "method": {"name": "Boltzmann equation at a constant relaxation time, on r²SCAN's bands with spin–orbit coupling and without rVV10", "program": "The DFT code and BoltzTraP2 26.3.1", "known_error": "In our tests on 18 doped crystals with gaps under 1 eV in r²SCAN, it missed 76 measured coefficients by 24 μV/K in the median, and nine in ten by under 100. Our checks add no k-points between the lines that a note describes, so a value can occasionally be off by several times what they show, above all where many bands cross near an edge, as in a supercell."}, "notes": ["The undoped values hang on the gap, and the coefficient above all on the assumption that electrons and holes have the same relaxation time. At 300 K they hold only for a perfect crystal, since a real one's defects can outnumber so few carriers.", "Each mass is that of one parabolic band with as many holes and the same conductivity or Seebeck coefficient. Those are of the holes alone, and count the undoped crystal's own among them.", "The values without an axis are for grains of all orientations side by side. In so low a symmetry the axes are the conductivity's principal ones, which are found anew at each doping and temperature.", "While one sign of carrier conducts, the coefficient depends on how the relaxation time changes with energy, and not on its length. The second set of values has scattering in proportion to the density of states, which in doped crystals missed measurements by more, nearly always falling short, and sometimes had the wrong sign.", "Doping only moves the Fermi level in the static crystal's bands, which is crude at 10²¹ per cm³. Phonon drag and polarons are left out, and whether the crystal can be so doped or so heated isn't calculated.", "The remaining notes are on the crystal's structure and ground state.", "Without spin–orbit coupling, a narrow gap in r²SCAN+rVV10 of a compound of Sb, Te, Hg or Tl can be too wide as well as too narrow."], "caution": "Some of these results are doubtful; see the notes after them.", "values": {"net_doping_per_cm3": [1e+18, 1e+19, 1e+20, 1e+21], "seebeck_coefficient_microvolt_per_K": {"300 K": [492, 302, 156, 67], "600 K": [465, 445, 262, 115], "900 K": [-145, 238, 320, 150]}, "seebeck_coefficient_with_scattering_by_density_of_states_microvolt_per_K": {"300 K": [391, 200, 56, 6], "600 K": [164, 316, 142, 32], "900 K": [-277, -46, 200, 67]}, "seebeck_coefficient_by_axis_microvolt_per_K": {"best conducting": {"300 K": [467, 277, 133, 66], "600 K": [458, 419, null, 114], "900 K": [-301, 272, 327, 149]}, "second": {"300 K": [532, 341, 179, 70], "600 K": [471, 465, null, 118], "900 K": [-97, 78, 316, 153]}, "third": {"300 K": [495, 305, 160, 63], "600 K": [467, 455, 271, 112], "900 K": [136, 387, 315, 146]}}, "conductivity_over_relaxation_time_1e18_per_ohm_m_s": {"300 K": [0.062, 0.61, 5.4, 37], "600 K": [0.055, 0.46, 4.3, 32], "900 K": [0.48, 0.53, 3.4, 27]}, "conductivity_over_relaxation_time_by_axis_1e18_per_ohm_m_s": {"best conducting": {"300 K": [0.089, 0.86, 6.7, 45], "600 K": [0.061, 0.52, 4.7, 38], "900 K": [0.66, 0.57, 3.8, 32]}, "second": {"300 K": [0.05, 0.5, 5.5, 38], "600 K": [0.058, 0.48, 4.7, 33], "900 K": [0.5, 0.55, 3.5, 28]}, "third": {"300 K": [0.047, 0.46, 4.1, 28], "600 K": [0.046, 0.37, 3.5, 25], "900 K": [0.28, 0.46, 2.9, 22]}}, "undoped_seebeck_coefficient_microvolt_per_K": {"300 K": -393, "600 K": -241, "900 K": -191}, "undoped_seebeck_coefficient_with_scattering_by_density_of_states_microvolt_per_K": {"300 K": -747, "600 K": -396, "900 K": -290}, "undoped_seebeck_coefficient_by_axis_microvolt_per_K": {"best conducting": {"300 K": -349, "600 K": -380, "900 K": -332}, "second": {"300 K": -618, "600 K": -243, "900 K": -145}, "third": {"300 K": 34, "600 K": 70, "900 K": 83}}, "undoped_conductivity_over_relaxation_time_1e18_per_ohm_m_s": {"300 K": 5e-05, "600 K": 0.039, "900 K": 0.51}, "undoped_conductivity_over_relaxation_time_by_axis_1e18_per_ohm_m_s": {"best conducting": {"300 K": 6.5e-05, "600 K": 0.051, "900 K": 0.72}, "second": {"300 K": 6e-05, "600 K": 0.044, "900 K": 0.52}, "third": {"300 K": 2.5e-05, "600 K": 0.023, "900 K": 0.28}}, "undoped_carriers_of_each_sign_per_cm3": {"300 K": 250000000000000.0, "600 K": 2.6e+17, "900 K": 4.1e+18}, "fermi_level_below_the_valence_band_top_eV": {"300 K": [-0.07, -0.01, 0.07, 0.2], "600 K": [-0.23, -0.11, 0.01, 0.18], "900 K": [-0.31, -0.24, -0.07, 0.14]}, "conductivity_mass_in_electron_masses": {"300 K": [0.45, 0.46, 0.52, 0.76], "600 K": [0.62, 0.62, 0.66, 0.88], "900 K": [0.81, 0.81, 0.84, 1.0]}, "seebeck_mass_in_electron_masses": {"300 K": [0.99, 1.0, 1.4, 2.3], "600 K": [1.6, 1.6, 1.7, 2.1], "900 K": [1.9, 1.9, 1.9, 2.0]}, "highest_power_factor_over_relaxation_time_1e10_W_per_m_K2_s": {"300 K": 18, "600 K": 44, "900 K": 62}, "doping_at_that_power_factor_per_cm3": {"300 K": 6e+20, "600 K": 6e+20, "900 K": 8e+20}, "seebeck_coefficient_at_that_power_factor_microvolt_per_K": {"300 K": 85, "600 K": 144, "900 K": 168}, "with_a_coefficient_of_at_least_100_microvolt_per_K": {"highest_power_factor_over_relaxation_time_1e10_W_per_m_K2_s": {"300 K": 17}, "doping_at_that_power_factor_per_cm3": {"300 K": 4e+20}, "seebeck_coefficient_at_that_power_factor_microvolt_per_K": {"300 K": 101}}, "gap_of_these_bands_eV": 0.55}, "structure": {"cell": {"a": 14.096, "b": 4, "c": 9.913, "beta": 96.68}, "sites": [["Sb", "4i", 0.1142, 0, 0.4524], ["Sb", "4i", 0.3044, 0, 0.8632], ["Se", "4i", 0.1245, 0, 0.9616], ["Se", "4i", 0.2761, 0, 0.3452], ["Se", "4i", 0.4689, 0, 0.7088]], "relaxed_in": "r²SCAN+rVV10", "starting_structure": "a guess, made by putting other elements into another crystal's structure, and relaxing or resizing it with learned potentials"}, "ground_state": {"method": "r²SCAN+rVV10", "program": "dft", "energy_above_hull_meV_per_atom": 16, "magnetic_order": "none"}, "notes_on_the_results": {"notes": ["The undoped crystal's own electrons and holes change the coefficient by 10 μV/K or more up to 10¹⁸ per cm³ at 600 K and up to 10¹⁹ at 900 K, and the second set's often at heavier doping and lower temperature too. Those values, of which some even have their sign reversed, hang on the gap, and on giving electrons and holes the same relaxation time. r²SCAN usually makes a gap too narrow. HSE06 gives these bands a gap of 0.75 eV.", "The bands have a gap of 0.55 eV, against a gap of 0.62 eV without spin–orbit coupling.", "Within 0.3 eV of their top, the valence bands have maxima at a point near k = (0.17, 0, 0.19) (2 valleys), at a point near k = (0, 0.21, 0.5) (2 valleys, 0.05 eV lower), at a point near k = (0.99, 0.18, 0) (2 valleys, 0.14 eV lower), at a point near k = (0, 0.42, 0) (2 valleys, 0.16 eV lower) and further off at other points. Here k is in the reciprocal axes of the conventional cell. Valleys with a barrier of under 15 meV between them count as one. Where two bands cross, the interpolation can make the crossing look like a valley.", "The sums count the calculated bands' states within 1.2 eV of the band edges, with BoltzTraP2's limit on the Fermi function's argument (fd._FD_XMAX) set to 60. For the second set, our script finds the mean squared velocity at each energy in bins of 0.005 meV, on up to eight randomly shifted k-meshes.", "BoltzTraP2 interpolated the bands from 1,972 k-points that symmetry leaves distinct, and misses further points near the edges by about 1 meV. The crystal's lattice planes lie up to 9.8 Å apart, so each k-point near a band edge was put on a line of 12 across the zone, at right angles to those planes. As a check, the sums were repeated with lines of half as many, and with a Fourier series that is smoother from one line to the next, each time with other random shifts. That changes the given tables of Seebeck coefficients and conductivities by 5% or less, with a coefficient's size taken as at least 86 μV/K and at most 500. Any that it changes by over 5%, or doesn't give, is null, as is an axis's coefficient wherever its conductivity is. So is any mass or power factor that rests on one, or itself changes by over 10%, or whose best doping isn't settled.", "The highest power factor is sought among the dopings of 10¹⁷ to 10²¹ per cm³ that give the coefficient the carriers' own sign, and leave the Fermi level within 0.5 eV of the gap. At 300 K its coefficient is under 100 μV/K in size, so the carriers' own conduction of heat would leave a poor thermoelectric.", "The remaining notes are on the crystal's structure and ground state.", "The crystal lies 16 meV per atom above another structure of this formula, a measured one (COD 1537807) in space group Pnma, whose strongest bonds, judged by their lengths, form chains."]}, "run_times": {"this_property": ["r²SCAN single point, 2 runs (10 atoms): 9 s (40 k-points) and 14 s (144 k-points) on 4 vCPUs (AMD EPYC).", "r²SCAN single point with band energies (10 atoms, 96 k-points, bands at 141 k-points): 16 s on 16 vCPUs (AMD EPYC).", "r²SCAN single point with band energies, 3 runs (10 atoms, 96 k-points): from 12 s (bands at 10 k-points) to 18 s (bands at 39 k-points) on 4 vCPUs (AMD EPYC), summing to 47 s.", "r²SCAN+SOC single point with band energies, 12 runs (10 atoms, 80 k-points): from 25 s (bands at 43 k-points) to 3.5 min (bands at 228 k-points) on 16 vCPUs, summing to 16 min.", "BoltzTraP2, band interpolation and Boltzmann transport, 3 runs (10 atoms, 8 bands): from 40 s to 86 s (both of those: 1,972 irreducible k-points) on 4 vCPUs (AMD EPYC), summing to 3.2 min.", "BoltzTraP2, band interpolation and search for valleys (10 atoms, 8 bands, 607 irreducible k-points): 12 s on 4 vCPUs (AMD EPYC).", "Together these used 4.7 vCPU-hours."]}}